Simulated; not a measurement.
{"formula": "Cu3NbTe3Se", "space_group": "R3m", "property": "Pockels effect", "method": {"name": "r²SCAN perturbation theory for χ⁽²⁾, the Raman tensors and the Born charges, and r²SCAN+rVV10 finite displacements for the vibrations at Γ, in a clamped cell at 0 K and at low optical frequency", "program": "The DFT code, with our own scripts for combining those by Veithen, Gonze and Ghosez's formula", "known_error": "In our tests on three crystals whose gaps in r²SCAN are under 1.5 eV, CdSe's r was 0.9 times the measured one, GaAs's 1.4 times, and CuCl's had the wrong sign."}, "notes": ["r is in Voigt's notation, with x along a and z along c. Symmetry gives the entries that aren't listed, and all change sign in the inverted crystal.", "Each largest value is over all polarisations of the light and directions of the field. The field's sense, which isn't given, is the one that makes r positive, and its parts' signs follow that.", "A field E changes the refractive index n by −n³rE/2.", "Copper's filled 3d levels lie too high in r²SCAN, which often makes the gap far too narrow, so the electrons' response may be several times too large.", "The values leave out spin–orbit coupling.", "The remaining notes are on the crystal's structure and ground state.", "r²SCAN+rVV10 puts Cu's and Ag's filled d levels too high, so such a compound's gap is typically 0.6 to 1.1 eV too narrow, and can close."], "values": {"largest_r_pm_per_V": 1.66, "largest_n3r_pm_per_V": 45.1, "largest_n3r_over_the_permittivity_along_the_field_pm_per_V": 4.82, "of_the_largest_r": {"light_polarised": "at θ = 74° from z and φ = −30° from x", "field": "at θ = 85° from z and φ = −30° from x", "electrons_part_pm_per_V": 1.96, "ions_part_pm_per_V": -0.3, "clamped_permittivity_along_the_field": 9.36, "vibrations_that_give_most": [{"frequency_cm-1": 110, "part_pm_per_V": -0.33, "kinetic_energy": "68% on Te, 14% on Cu and 10% on Nb"}]}, "r_pm_per_V": {"r22": -1.52, "r33": 0.6, "r51": -0.48, "r13": -0.2}, "electrons_parts_pm_per_V": {"r22": -1.8, "r33": 1.02, "r51": -0.51, "r13": -0.48}, "ions_parts_pm_per_V": {"r22": 0.28, "r33": -0.42, "r51": 0.03, "r13": 0.28}, "refractive_indices_for_light_polarised": {"across c": 3.012, "along c": 2.908}}, "structure": {"cell": {"a": 8.211, "c": 10.215}, "sites": [["Cu", "9b", 0.1641, 0.8359, 0], ["Nb", "3a", 0, 0, 0.1675], ["Te", "9b", 0.1757, 0.8243, 0.2538], ["Se", "3a", 0, 0, 0.9278]], "relaxed_in": "r²SCAN+rVV10", "starting_structure": "a calculated one from the Open Quantum Materials Database"}, "ground_state": {"method": "r²SCAN+rVV10", "program": "dft", "energy_above_hull_meV_per_atom": 2, "magnetic_order": "none"}, "notes_on_the_results": {"notes": ["The electrons' response keeps r²SCAN's own gap, which is about 1.0 eV on its k-mesh, though a mesh can miss the band edges. The cell is clamped, as above its acoustic resonances, so the part that a piezoelectric strain adds is left out.", "The product n³r is largest for about the same light and field as r.", "The ratio of n³r to the clamped permittivity along the field is largest for about the same light and field as r."]}, "run_times": {"this_property": ["r²SCAN DFPT Raman tensors and χ⁽²⁾ with their ground state (8 atoms, 4×4×4 k-mesh, 7×7×7 k-mesh for the density and further k-points of its own for the field's response): 2.5 min on 16 vCPUs (AMD EPYC).", "r²SCAN+rVV10 finite-difference Γ-point phonons with their ground state (8 atoms, 108 k-points): 52 s on 16 vCPUs (AMD EPYC).", "r²SCAN DFPT permittivity and Born charges with their ground state (8 atoms, 108 k-points, further k-points of its own for the field's response): 23 s on 16 vCPUs (AMD EPYC).", "Together these used 59 vCPU-minutes."]}}